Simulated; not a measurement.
{"fragment": "MoOCl3", "formula": "MoOCl3", "covered_by": "Si*, 12 in the cell, or 10.7 a nm²", "face": "Mo(110)", "about": "Part of a network of reactions for the thermal atomic layer deposition of Mo on itself. The slab was cut from the crystal at rev-vdW-DF2's lattice (a = 3.149 Å), and is 6.7 Å thick, with its lowest 50% of atoms held. In rev-vdW-DF2's tests of this slab with Cl, CO and an adatom, a finer k-mesh than the energies' moved an energy of adsorption by up to 0.03 eV (1.5%), a wider cell (where the site was the same) by 0.02 eV (0.8%), and more held layers by 0.02 eV (0.9%), where the percentages are of those energies' mean size. ", "method": "Plane-wave PAW DFT in our DFT code. rev-vdW-DF2 made the structures and vibrations, from starts that learned potentials proposed, and r²SCAN+rVV10, optB88-vdW and RPBE are single points on those structures. optB88-vdW is close kin to rev-vdW-DF2, so their agreement shows little. RPBE has no dispersion, so it binds large fragments too weakly, to the slab and to each other. A star marks what is adsorbed. Energies are electronic, with no zero-point energy unless they say so. PET-MAD ran with D3 dispersion. The slab is Mo64, with its lowest 32 atoms held, in a cell of 1.12 nm² by 25 Å, with a dipole correction. Its k-mesh is 2×2 shifted for structures and 3×3 for energies, which are extrapolated from a Gaussian smearing of 0.2 eV. Each energy had a search for lower electronic states. rev-vdW-DF2's also tested for a magnet, and the other methods have spin only where it found one. In a bond or a structure the slab's atoms are marked (s) and the layer's (l), and z is from the slab's highest atom under the layer alone. Atoms count as bonded within 1.22 times the sum of their covalent radii plus 0.1 Å, and hollows of different stacking aren't told apart. Wavenumbers are with the slab held still, so by the reduced mass the stretch of a bond to one of its atoms is too low, by up to about half where that atom is much the lighter. The layer is held still too, so the stretch of a heavy atom's bond to one of its light atoms can be several times too low. The layer serves as the surface. Its atoms stay near their places in the lowest arrangement found in which all touch the slab, and none of the slab's moves by over about 1.8 Å. Each energy is taken against that layer alone. Whatever the equation names is added to the whole layer. Whether such a layer would form, or last at a process's temperature, isn't tested here.", "the_layer_alone_in_rev-vdW-DF2": {"copies_by_their_bonds": {"Si to 4 Mo": 8, "Si to 3 Mo": 4}, "contacts_of_bonding_length_between_copies": {"Si–Si": 12}}, "known_errors": ["Against 9 binding energies of H, O and small molecules on Ru, Rh and Ir, derived from measurements, the mean absolute error was 0.33 eV (29% of the mean size) in rev-vdW-DF2, 0.49 (43%) in r²SCAN+rVV10, 0.33 (29%) in optB88-vdW and 0.29 (25%) in RPBE. In rev-vdW-DF2, all of them were too strong. RPBE's error is mostly that of NH₃ and two alkanes, which it binds too weakly or not at all. In rev-vdW-DF2, 7 differences between them of over 0.2 eV (0.61 on average) were 25% off, and 100% had the right sign. So rev-vdW-DF2 missed our pass mark (0.2 eV and 25%, with differences under 50% off and 85% right in sign). Trends between faces are barely tested. No measured case had a halogen, a precursor or a large ligand, or was on Mo or a compound.", "In all 26 whole reactions that were checked against tabulated enthalpies (of metal halides, carbonyls and RuO₄), all four methods put the way from the gaseous precursor to the film too far uphill, by a mean 1.6 to 1.9 eV a molecule (47% to 57% of the mean size). Their spread doesn't show this error, and how it's shared among the steps is unknown.", "That check is of clean faces. Among spectators only two values were checked, water's binding among O on Ru and CO's barrier to burning among O on Rh (with 0.44 of a layer, against the measured 0.5), and the mean absolute error was 0.18 eV (20% of the mean size) in rev-vdW-DF2, 0.33 (37%) in r²SCAN+rVV10, 0.18 (21%) in optB88-vdW and 0.27 (30%) in RPBE. These are too few for a pass.", "A lower arrangement may exist. A fragment that is no step's reactant has seldom had such a start.", "Of 161 random states and tops on covered faces, a search twice as long from another seed found one lower by over 0.1 eV for 29 (18%), by 1.12 eV at most, and only a higher one for 25. It found one for 1 of the 2 that had none.", "In 14 random cases with no spin in the narrower cells, VASP's r²SCAN+rVV10 gave the saddles' heights over their two ends within 0.008 eV of this program's on average (1.0% of their mean size), and 0.04 eV at worst."], "search": "The learned potential PET-MAD relaxed 112 starts, and then 96 changes to the lowest. The starts brought the free molecule down onto the layer, and as that could bond its centre to the surface, 72 more were docked. Another learned potential relaxed the lowest again, with more starts. DFT relaxed 5 of the proposed structures.", "reaction": "MoOCl3(g) → MoOCl3*", "its_energy_eV": {"covered": {"rev-vdW-DF2": -2.39, "r²SCAN+rVV10": -2.81, "optB88-vdW": -2.39, "RPBE": -0.65, "range": "2.16 eV, 105% of their mean size (0.42 eV without RPBE)", "signs": "agree"}, "clean": {"rev-vdW-DF2": -5.36, "r²SCAN+rVV10": -5.81, "optB88-vdW": -5.28, "RPBE": -3.18}}, "rise_from_the_clean_face_eV": {"rev-vdW-DF2": 2.98, "r²SCAN+rVV10": 3.01, "optB88-vdW": 2.89, "RPBE": 2.53, "range": "0.48 eV, 17% of their mean size (0.12 eV without RPBE)", "signs": "agree"}, "in_rev-vdW-DF2": {"bonded": "Mo to 3 Mo and 3 Si; Cl to 1 Si (×2); O to 2 Mo and 1 Si", "bonded_on_the_clean_face": "Mo to 4 Mo; Cl to 3 Mo; Cl to 2 Mo (×2); O to 3 Mo", "bonds_to_the_slab_Å": {"Mo1–Si(l)": [2.37, 2.38, 2.57], "Mo1–Mo(s)": [2.87, 3.03, 3.15], "Cl2–Si(l)": [2.15], "Cl4–Si(l)": [2.34], "O5–Si(l)": [1.79], "O5–Mo(s)": [2.17, 2.4]}, "own_bonds_Å": {"Mo1–Cl2": 2.71, "Mo1–Cl3": 2.4, "Mo1–Cl4": 2.57, "Mo1–O5": 2.15}, "bader_charge_e": -2.38, "bader_charges_e": {"Mo1": 0.73, "Cl2": -0.67, "Cl3": -0.53, "Cl4": -0.59, "O5": -1.32}, "work_function_eV": {"the_layer_alone": 5.19, "with_it": 5.61}, "structure_Å": "Mo1 0.00 0.00 2.62; Cl2 2.18 -0.88 3.97; Cl3 -0.22 1.38 4.58; Cl4 -1.40 -1.75 3.88; O5 1.49 1.39 1.93; Mo(s) 0.12 1.64 0.28; Mo(s) 1.04 -0.97 -0.06; Mo(s) -1.67 -0.81 0.08; Si(l) -2.01 1.18 2.22; Si(l) 2.49 -0.09 2.00; Si(l) -0.27 -2.25 1.90; Mo(s) 2.80 1.72 -0.05"}, "doubts": ["Some of these results are doubtful; see the notes after them."], "notes_on_the_results": {"doubts": ["MoOCl3* moves an atom of the slab or the layer by 0.96 Å, so it doesn't simply lie on the face as that was cut.", "In rev-vdW-DF2 1 of 5 starts of MoOCl3* on the clean face didn't stay as they were. The lowest of those became MoOCl2* + Cl*, 0.23 eV below the given state, which may be short-lived.", "On PET-MAD 60 of 64 starts of MoOCl3* on the clean face broke up, so it may split as it lands. Its state is only the lowest that stayed whole."]}, "run_times": ["a search for a fragment's layers with the learned potential PET-MAD (89 atoms): 1,412 s on 16 vCPUs (AMD EPYC).", "anneals by molecular dynamics, and relaxations with a learned potential, and not DFT (76 atoms): 113 s on one shared H100.", "relaxations with a learned potential, and not DFT, 2 runs (76 to 81 atoms): 1 to 33 s each on one shared H100.", "rev-vdW-DF2 relaxation of a slab in our DFT code, 10 runs (76 to 81 atoms): 47 to 388 s each on 16 vCPUs (AMD EPYC, Intel Xeon).", "rev-vdW-DF2 single point on a slab in our DFT code, with a search for lower electronic states, 5 runs (76 to 81 atoms): 22 to 635 s each on 16 vCPUs (AMD EPYC, Intel Xeon).", "a search for a fragment's poses with the learned potential PET-MAD (81 atoms): 1,439 s on 16 vCPUs (Intel Xeon).", "r²SCAN+rVV10 single point on a slab in our DFT code, with a search for lower electronic states, 2 runs (76 to 81 atoms): 166 to 850 s each on 16 vCPUs (AMD EPYC, Intel Xeon).", "optB88-vdW single point on a slab in our DFT code, with a search for lower electronic states, 2 runs (76 to 81 atoms): 41 to 147 s each on 16 vCPUs (AMD EPYC, Intel Xeon).", "RPBE single point on a slab in our DFT code, with a search for lower electronic states, 2 runs (76 to 81 atoms): 55 to 73 s each on 16 vCPUs (AMD EPYC, Intel Xeon).", "rev-vdW-DF2 force constants of an adsorbate by finite differences in our DFT code (81 atoms): 467 s on 16 vCPUs (AMD EPYC)."]}